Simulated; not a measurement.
{"series": "Ions by the loss of X from Sn(OMe)X2, in the gas", "what_changes": "the ligand X", "about": "These values are gathered from the members' own records, and the series may have further members that aren't given here. A pair of members is compared in the methods that have both. The methods disagree on it if two put it in opposite orders, each by more than any stated margin, and it's otherwise too close to tell if one is within that margin. Signs are counted likewise. A percentage is null where the mean size is within the margin. Agreement between methods doesn't show that they're right.", "quantities": [{"quantity": "the threshold at 0 K of dissociative attachment, with the electron on what is lost, in eV", "methods_and_checks": ["A threshold is the least energy that an electron has to bring for the parts at rest, with no barrier or resonance calculated, and a negative one means that the step gives out energy. Single points in PySCF, in a triple-zeta basis with diffuse functions (quadruple zeta for CCSD(T)), on ωB97X-D3(BJ) structures, with a shared spin–orbit shift and, unless the value is vertical, zero-point energy. A member may never have been made. Each ion has the lowest form that any start reached. Other isomers weren't searched for, and may lie lower. Thresholds of attachment aren't checked against measurements."], "members": [{"member": "e⁻ + SnH2(OMe) → SnH(OMe) + H⁻ (X = H)", "ωB97M-V": 0.73, "PBE0-D3(BJ)": 0.9, "r²SCAN-D4": 0.91, "B2GP-PLYP-D3(BJ)": 0.85, "CCSD(T)": 0.73}, {"member": "e⁻ + SnMe2(OMe) → SnMe(OMe) + CH3⁻ (X = Me)", "ωB97M-V": 1.2, "PBE0-D3(BJ)": 1.35, "r²SCAN-D4": 1.32, "B2GP-PLYP-D3(BJ)": 1.18, "CCSD(T)": 1.15}, {"member": "e⁻ + SnCl2(OMe) → SnCl(OMe) + Cl⁻ (X = Cl)", "ωB97M-V": -1.8, "PBE0-D3(BJ)": -1.65, "r²SCAN-D4": -1.58, "B2GP-PLYP-D3(BJ)": -1.83, "CCSD(T)": -1.81}], "agreement": {"margin": 0.05, "all methods": {"on_each_member's_sign": {"agree": 3, "disagree": 0}, "on_each_pair's_order": {"agree": 3, "disagree": 0}}, "PBE0-D3(BJ) against ωB97M-V": {"on_each_member's_sign": {"agree": 3, "disagree": 0}, "on_each_pair's_order": {"agree": 3, "disagree": 0}, "mean_difference": 0.157, "mean_absolute_difference_as_percent_of_the_mean_size": 12.6, "mean_absolute_difference_in_changes_between_members_as_percent_of_their_mean_size": 0.7}, "r²SCAN-D4 against ωB97M-V": {"on_each_member's_sign": {"agree": 3, "disagree": 0}, "on_each_pair's_order": {"agree": 3, "disagree": 0}, "mean_difference": 0.173, "mean_absolute_difference_as_percent_of_the_mean_size": 13.9, "mean_absolute_difference_in_changes_between_members_as_percent_of_their_mean_size": 3.3}, "B2GP-PLYP-D3(BJ) against ωB97M-V": {"on_each_member's_sign": {"agree": 3, "disagree": 0}, "on_each_pair's_order": {"agree": 3, "disagree": 0}, "mean_difference": 0.0233, "mean_absolute_difference_as_percent_of_the_mean_size": 4.6, "mean_absolute_difference_in_changes_between_members_as_percent_of_their_mean_size": 5.0}, "CCSD(T) against ωB97M-V": {"on_each_member's_sign": {"agree": 3, "disagree": 0}, "on_each_pair's_order": {"agree": 3, "disagree": 0}, "mean_difference": -0.02, "mean_absolute_difference_as_percent_of_the_mean_size": 1.6, "mean_absolute_difference_in_changes_between_members_as_percent_of_their_mean_size": 1.7}}}, {"quantity": "the threshold at 0 K of dissociative ionisation, in eV", "methods_and_checks": ["A threshold is the least energy that an electron has to bring for the parts at rest, with no barrier or resonance calculated, and a negative one means that the step gives out energy. Single points in PySCF, in a triple-zeta basis with diffuse functions (quadruple zeta for CCSD(T)), on ωB97X-D3(BJ) structures, with a shared spin–orbit shift and, unless the value is vertical, zero-point energy. A member may never have been made. Each ion has the lowest form that any start reached. Other isomers weren't searched for, and may lie lower. The check that follows covers only the members that are marked as within it. On 16 measured thresholds of dissociative ionisation (of halomethanes, three hydrides and three carbonyls), ωB97M-V is off by a mean of 0.25 eV (2.1%), which passes the limit of 3% that was set beforehand, as do its trends."], "members": [{"member": "e⁻ + SnH2(OMe) → SnH(OMe)⁺ + H + 2 e⁻ (X = H)", "ωB97M-V": 10.08, "PBE0-D3(BJ)": 9.95, "r²SCAN-D4": 9.98, "B2GP-PLYP-D3(BJ)": 9.9, "CCSD(T)": 10.09}, {"member": "e⁻ + SnMe2(OMe) → SnMe(OMe)⁺ + CH3 + 2 e⁻ (X = Me)", "ωB97M-V": 9.34, "PBE0-D3(BJ)": 9.23, "r²SCAN-D4": 9.07, "B2GP-PLYP-D3(BJ)": 9.17, "CCSD(T)": 9.35}, {"member": "e⁻ + SnCl2(OMe) → SnCl(OMe)⁺ + Cl + 2 e⁻ (X = Cl)", "ωB97M-V": 11.08, "PBE0-D3(BJ)": 11.05, "r²SCAN-D4": 11.17, "B2GP-PLYP-D3(BJ)": 11.09, "CCSD(T)": 11.2}], "agreement": {"margin": 0.05, "all methods": {"on_each_member's_sign": {"agree": 3, "disagree": 0}, "on_each_pair's_order": {"agree": 3, "disagree": 0}}, "PBE0-D3(BJ) against ωB97M-V": {"on_each_member's_sign": {"agree": 3, "disagree": 0}, "on_each_pair's_order": {"agree": 3, "disagree": 0}, "mean_difference": -0.09, "mean_absolute_difference_as_percent_of_the_mean_size": 0.9, "mean_absolute_difference_in_changes_between_members_as_percent_of_their_mean_size": 5.7}, "r²SCAN-D4 against ωB97M-V": {"on_each_member's_sign": {"agree": 3, "disagree": 0}, "on_each_pair's_order": {"agree": 3, "disagree": 0}, "mean_difference": -0.0933, "mean_absolute_difference_as_percent_of_the_mean_size": 1.5, "mean_absolute_difference_in_changes_between_members_as_percent_of_their_mean_size": 20.7}, "B2GP-PLYP-D3(BJ) against ωB97M-V": {"on_each_member's_sign": {"agree": 3, "disagree": 0}, "on_each_pair's_order": {"agree": 3, "disagree": 0}, "mean_difference": -0.113, "mean_absolute_difference_as_percent_of_the_mean_size": 1.2, "mean_absolute_difference_in_changes_between_members_as_percent_of_their_mean_size": 10.9}, "CCSD(T) against ωB97M-V": {"on_each_member's_sign": {"agree": 3, "disagree": 0}, "on_each_pair's_order": {"agree": 3, "disagree": 0}, "mean_difference": 0.0467, "mean_absolute_difference_as_percent_of_the_mean_size": 0.5, "mean_absolute_difference_in_changes_between_members_as_percent_of_their_mean_size": 6.3}}}, {"quantity": "the threshold at 0 K of dissociative attachment, with the electron on what remains, in eV", "methods_and_checks": ["A threshold is the least energy that an electron has to bring for the parts at rest, with no barrier or resonance calculated, and a negative one means that the step gives out energy. Single points in PySCF, in a triple-zeta basis with diffuse functions (quadruple zeta for CCSD(T)), on ωB97X-D3(BJ) structures, with a shared spin–orbit shift and, unless the value is vertical, zero-point energy. A member may never have been made. Each ion has the lowest form that any start reached. Other isomers weren't searched for, and may lie lower. Thresholds of attachment aren't checked against measurements."], "members": [{"member": "e⁻ + SnH2(OMe) → SnH(OMe)⁻ + H (X = H)", "ωB97M-V": 0.6, "PBE0-D3(BJ)": 0.53, "r²SCAN-D4": 0.56, "B2GP-PLYP-D3(BJ)": 0.52, "CCSD(T)": 0.55}, {"member": "e⁻ + SnMe2(OMe) → SnMe(OMe)⁻ + CH3 (X = Me)", "ωB97M-V": 0.59, "PBE0-D3(BJ)": 0.56, "r²SCAN-D4": 0.41, "B2GP-PLYP-D3(BJ)": 0.52, "CCSD(T)": 0.53}, {"member": "e⁻ + SnCl2(OMe) → SnCl(OMe)⁻ + Cl (X = Cl)", "ωB97M-V": 0.71, "PBE0-D3(BJ)": 0.76, "r²SCAN-D4": 0.84, "B2GP-PLYP-D3(BJ)": 0.65, "CCSD(T)": 0.64}], "agreement": {"margin": 0.05, "all methods": {"on_each_member's_sign": {"agree": 3, "disagree": 0}, "on_each_pair's_order": {"agree": 2, "disagree": 0, "too_close_to_tell": 1}}, "PBE0-D3(BJ) against ωB97M-V": {"on_each_member's_sign": {"agree": 3, "disagree": 0}, "on_each_pair's_order": {"agree": 2, "disagree": 0, "too_close_to_tell": 1}, "mean_difference": -0.0167, "mean_absolute_difference_as_percent_of_the_mean_size": 7.9, "mean_absolute_difference_in_changes_between_members_as_percent_of_their_mean_size": 100.0}, "r²SCAN-D4 against ωB97M-V": {"on_each_member's_sign": {"agree": 3, "disagree": 0}, "on_each_pair's_order": {"agree": 2, "disagree": 0, "too_close_to_tell": 1}, "mean_difference": -0.03, "mean_absolute_difference_as_percent_of_the_mean_size": 18.4, "mean_absolute_difference_in_changes_between_members_as_percent_of_their_mean_size": 258.3}, "B2GP-PLYP-D3(BJ) against ωB97M-V": {"on_each_member's_sign": {"agree": 3, "disagree": 0}, "on_each_pair's_order": {"agree": 2, "disagree": 0, "too_close_to_tell": 1}, "mean_difference": -0.07, "mean_absolute_difference_as_percent_of_the_mean_size": 11.1, "mean_absolute_difference_in_changes_between_members_as_percent_of_their_mean_size": 16.7}, "CCSD(T) against ωB97M-V": {"on_each_member's_sign": {"agree": 3, "disagree": 0}, "on_each_pair's_order": {"agree": 2, "disagree": 0, "too_close_to_tell": 1}, "mean_difference": -0.06, "mean_absolute_difference_as_percent_of_the_mean_size": 9.5, "mean_absolute_difference_in_changes_between_members_as_percent_of_their_mean_size": 16.7}}}]}